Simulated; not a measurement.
{"formula": "ErVO4", "space_group": "I4_1/amd", "property": "Bader charges", "method": {"name": "r²SCAN, with Bader's analysis of the density", "program": "our DFT code", "known_error": "In our tests on ten compounds of lanthanides with 4f in the core, our DFT code's charge on the lanthanide was 0.03 to 0.08 e higher than VASP's, and no other element's differed by more."}, "notes": ["A Bader charge is not an oxidation state: in a salt it's usually smaller, and in an alloy it also counts how the atoms share the space.", "Our own script averages the atoms' charges, and gives any maximum of the density on a bond between two like atoms of a non-metal or metalloid to those atoms.", "The remaining notes are on the crystal's structure and ground state.", "Er is calculated as trivalent, with its 4f electrons held in the core, so their moment and levels are left out. Its PAW file is pslibrary's, regenerated with an added f projector that was set by agreement with VASP.", "The gap in r²SCAN is usually too narrow, but the 4f levels that are left out, above all Pr's and Tb's, can really lie inside a wide gap, and make the real one narrower still."], "structure": {"origin_choice": 2, "cell": {"a": 7.06, "c": 6.233}, "sites": [["Er", "4a", 0, 0.75, 0.125], ["V", "4b", 0, 0.25, 0.375], ["O", "16h", 0, 0.0646, 0.1996]], "relaxed_in": "r²SCAN", "starting_structure": "a measured one from the Crystallography Open Database"}, "values": {"mean_charges_e": {"Er": 2.28, "V": 2.27, "O": -1.14}, "mean_basin_volumes_Å3": {"Er": 12.1, "V": 7.4, "O": 14.5}}, "ground_state": {"method": "r²SCAN", "program": "our DFT code", "energy_above_hull_meV_per_atom": 0, "magnetic_order_without_4f_moments": "none"}, "run_times": {"this_property": ["Our DFT code, r²SCAN single point with Bader charges (12 atoms, 256 k-points): 13 s on 4 vCPUs (AMD EPYC)."]}}